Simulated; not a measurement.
{"formula": "Ba3Ga3NbSi2O14", "space_group": "P321", "property": "surface energy and band edges", "of": {"face": "(1 0 -1 1)", "terminations": ["BaO, with O at 0.14 Å beneath it as cut", "O, with Ga at 0.43 Å beneath it as cut"]}, "method": {"name": "r²SCAN on a slab", "program": "dft"}, "notes": ["The cut breaks 11.7 Ba–O (2.69 to 3.02 Å), 2.6 Ga–O (1.82 Å), 1.3 Nb–O (1.99 Å) and 1.3 Si–O (1.65 Å) bonds per nm², for the two new faces together.", "The slab's two sides differ, so its energy and stress are their means, and any pair of numbers is in the order of the terminations.", "The slab is bare and stoichiometric. A learned potential (PET-OMat) chose its cut.", "The remaining notes are on the crystal's structure and ground state.", "In a wide-gap oxide of Ti, V, Nb, Ta, Mo or W, the gap in r²SCAN is typically 0 to 15% below the measured edge of absorption, by our tests."], "caution": "Some of these results are doubtful; see the notes after them.", "values": {"mean_surface_energy_J_per_m2": null, "ionisation_energy_eV": null, "electron_affinity_eV": null}, "structure": {"cell": {"a": 8.537, "c": 5.2}, "sites": [["Ba", "3e", 0.4305, 0, 0], ["Ga", "3f", 0.7438, 0, 0.5], ["Nb", "1a", 0, 0, 0], ["Si", "2d", "1/3", "2/3", 0.4805], ["O", "2d", "1/3", "2/3", 0.7872], ["O", "6g", 0.1096, 0.8925, 0.7737], ["O", "6g", 0.1758, 0.701, 0.3549]], "relaxed_in": "r²SCAN", "starting_structure": "a calculated one from the Materials Project", "slab": {"atoms": 115, "thickness_A": 21.3, "surface_cell": {"a": 8.54, "b": 10.0, "gamma": 64.7}}}, "ground_state": {"method": "r²SCAN", "program": "dft", "energy_above_hull_meV_per_atom": 0, "magnetic_order": "none"}, "notes_on_the_results": {"notes": ["As cut, the slab has an electric field inside, from a polar cut or from charge that passes between its sides, and it wasn't relaxed. Another termination of this face needn't have one. Such a field tilts a slab's levels, and makes its energy depend on its thickness. So its figures are unreliable, and none is given as a value."], "on_the_method": {"known_error": "None applies, since it gives no value."}}, "run_times": {"this_property": ["The learned potential PET-OMat, first guess at the structure, which DFT may not use (23 atoms): 11 s on 4 vCPUs (AMD EPYC).", "The learned potential PET-OMat, screening and relaxations of candidate slabs, 4 runs (at most 128 atoms): from 2.0 min (1 face) to 7.4 min (12 faces) on 16 vCPUs, summing to 14 min.", "r²SCAN relaxation in a fixed cell (46 atoms, 8 k-points, cell with vacuum, 7 steps): 88 s on 4 vCPUs (Intel Xeon 6975P-C).", "r²SCAN relaxation in a fixed cell, 4 runs (cell with vacuum): from 74 s (69 atoms, 8 k-points, 8 steps) to 4.7 min (115 atoms, 21 k-points, 6 steps) on 16 vCPUs (AMD EPYC), summing to 9.1 min.", "r²SCAN single point, 6 runs: from 26 s (23 atoms, 48 k-points) to 3.5 min (23 atoms, 704 k-points) on 4 vCPUs, summing to 8.6 min.", "r²SCAN single point, 14 runs: from 45 s (69 atoms, 8 k-points, cell with vacuum) to 11 min (138 atoms, 36 k-points, cell with vacuum) on 16 vCPUs (AMD EPYC), summing to 62 min.", "r²SCAN single point with band energies, 2 runs (bands at 22 k-points, cell with vacuum): 2.2 min (69 atoms, 12 k-points) and 9.2 min (115 atoms, 44 k-points) on 16 vCPUs (AMD EPYC).", "r²SCAN single point with band energies, 2 runs (23 atoms, bands at 1 k-point): 21 s (18 k-points) and 27 s (36 k-points) on 4 vCPUs (AMD EPYC).", "HSE06 single point with band energies (23 atoms, 18 k-points, bands at 5 k-points): 46 s on 16 vCPUs (AMD EPYC).", "HSE06 single point (69 atoms, 8 k-points, cell with vacuum): 87 min on 32 vCPUs (AMD EPYC).", "Together these used 73 vCPU-hours.", "These runs were for 5 cuts of its faces together."]}}